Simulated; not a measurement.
{"formula": "PbAc2NiO6", "space_group": "C2/m", "property": "altermagnetism and spin splitting", "method": {"name": "r²SCAN+U (U = 2.4 eV on Ni)", "program": "dft", "known_error": "Its classing of a given order agreed with a second analysis for all 137 antiferromagnets in our tests, so it is as sure as the calculated order and structure."}, "notes": ["The values leave out spin–orbit coupling.", "The remaining notes are on the crystal's structure and ground state.", "In our tests on oxides of divalent Mn or Ni, the gap in r²SCAN with a U was mostly too narrow, by up to 1.8 eV.", "r²SCAN+U can choose the wrong magnetic order, or give one to a crystal that really has none."], "structure": {"cell": {"a": 10.094, "b": 5.79, "c": 5.903, "beta": 124.93}, "sites": [["Pb", "2a", 0, 0, 0], ["Ni", "2d", 0, 0.5, 0.5], ["Ac", "4i", 0.2474, 0, 0.7354], ["O", "4i", 0.2544, 0, 0.1635], ["O", "8j", 0.0528, 0.2549, 0.309]], "relaxed_in": "r²SCAN+U (U = 2.4 eV on Ni)", "starting_structure": "a calculated one from the Alexandria database"}, "values": {"is_altermagnet": false, "largest_spin_moment_within_a_sphere_μB": 1.67}, "ground_state": {"method": "r²SCAN+U", "program": "dft", "energy_above_hull_meV_per_atom": 26, "magnetic_order": "antiferromagnetic"}, "notes_on_the_results": {"notes": ["In the calculated order, spins are opposed in all of the Ni–Ni pairs at 5.79 Å and in half at 5.82 Å. The real crystal's pattern can be another.", "It isn't an altermagnet, since a translation takes one spin's atoms to the other's, which makes the two spins' bands the same at every k-point. None of the orders that were searched is one."]}}